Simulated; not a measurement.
{"film": "amorphous In–Zn oxide (In:Zn = 1:3)", "defect": "an oxygen vacancy", "method": "Plane-wave PAW DFT in our DFT code, at the one k-point (¼, ¼, ¼) and at the film's own fixed lattice. r²SCAN found the structures, with the middle of a smooth cutoff at 330 eV in the searches and then at 540 eV. HSE06, DD-PBE0 and HISS are single points at those structures, at 510 eV. DD-PBE0 has 1/ε∞ = 0.252 of exact exchange, by the film's calculated ε∞, and HISS is a double range-separated hybrid. An even number of electrons was relaxed without spin, and then tested for a lower magnetic state in r²SCAN, but in the hybrids only at saddles with a narrow gap. \"HSE06, relaxed\" is no single point, but has each structure converged again in HSE06. At each charge DFT relaxed starting structures about the site, and for a full shell that stayed there a learned potential proposed more. The lowest form at the site was taken, which needn't be the lowest in the cell. Where hops were searched, it then settled, step by step, into any lower minimum that it reaches with its electrons kept, either over less than 0.2 eV or, if that minimum is no hop away, by a way no higher than its lowest hop. Values are for the settled form unless they say otherwise. A vacancy lies at that O site of the perfect film which is left over when all O are matched to those by the least movement, so it can move while trapped electrons stay on some of the same metals. An ionised one often settles at another site, and its main level then includes that move. Annealing, which wasn't done, would let an ionised one find lower sites and the glass close up further about it, and so raise its levels. A formation energy has the Fermi level at the conduction edge, counts O from ½O₂ and H from ½H₂ at rest, and has Kumagai and Oba's correction for a charge's images. A level (q/q′) is the Fermi level at which those charges tie. Levels are counted from the same method's conduction edge in the perfect cell, with its atoms at rest, so a negative one is in the gap and a positive one in the band. A hop moves an O or H by over 1.5 Å to another site, or changes what an H is bonded to. It keeps any trapped electrons at every minimum and saddle on its way, and in r²SCAN has a barrier back of at least 0.15 eV. Its barrier is r²SCAN's highest saddle over the start, with no zero-point energy or correction for images. Where it has several, those within 0.1 eV of that one were tested too, and some lower ones, as where its prefactor is large. Its rate adds the waiting time over any of them that lengthens the wait by a quarter or more in some method. An untested one may still be the slowest. A rate is along that one way, and counts no time in any minimum but the start. A hop's end may fall further. A single hop may be undone, so these aren't the activation energies of diffusion. Rates are from harmonic transition-state theory with quantum modes and no thermal expansion, times Skodje and Truhlar's tunnelling factor for a parabolic barrier. A prefactor is one saddle's rate divided by exp(−barrier/kT), so it includes the zero-point energy, which the barrier leaves out. Every method's rate has r²SCAN's prefactor, in which any other mode within 15 cm⁻¹ of zero counts as 15. A site that has no such form, as one that traps nothing, has no value. A hop is a site's lowest of its sort in r²SCAN, even where the defect would sooner ionise. A site has no value where none of that sort was converged, and may have none where its search suggests a lower one, so those that have one needn't be typical. Nor has it one in a method in which the hop is shallow, with a filled level at its start or a counted saddle over the conduction edge or within 0.3 eV of it. Two sites of a cell that give the same values, as where they lead to one form, count once. Each quantity is over the sites that have it in all the methods shown, and a method that lacks over a fifth of its sites isn't shown. Sites are grouped by the metals about the vacant site, the hydroxyl's O or the hydride, and for a level about the O that was taken out.", "film's_making": "The film is modelled by 7 cubic, periodic and stoichiometric cells of 153 atoms, with no surface and no hydrogen of their own. A learned potential cooled each from a melt, at 30 K/ps from 1,900 to 700 K, at no pressure. Most compositions were cooled more slowly, but those like this one then tend to crystallise. 3 more of this film's cells were dropped for beginning to crystallise. r²SCAN relaxed the cells to zero pressure, though a cube keeps a shear stress of about 1 GPa, and aged them: it put a vacancy (neutral, and +2) or a proton at each O, or a hydride beside each metal atom, relaxed, undid that and relaxed again, and kept any form that was over 0.04 eV lower with no O–O or metal–metal bond. A wider search can still find lower ones. A sputtered or ALD film isn't made so, and its structure may differ.", "known_errors": {"levels": "At 34 sites r²SCAN's search was repeated with twice the effort and another seed. Of their 60 forms, 49 kept their energy within 0.05 eV. Seven came out lower, by up to 0.4 eV (about 30% of r²SCAN's gap), and four higher, by up to 0.75. Forms in five compositions were relaxed again in cells eight times as large, in r²SCAN at the lower cutoff and with no new search. Some bare vacancies then gave their electrons to the band, and fell by 0.4 to 1.5 eV (30% of r²SCAN's gap or more), so the small cell can hold forms that a film wouldn't. They were all three neutral ones whose filled level lay within 0.3 eV of the conduction edge, three of 13 from there to 0.7, and seven of nine at +1 within 0.6, but none of 13 deeper forms. With electrons kept at the defect, 39 levels moved by 0.05 eV (root mean square; 4% of that gap), and 81 formation energies by 0.06, but 20 others, in which more than five atoms move over 0.5 Å, by 0.18 (15%). At the same structures, 16 r²SCAN levels differed in VASP by 0.04 eV, and 40 formation energies by 0.07 (root mean squares; 3 and 5% of the gap). From each method's conduction edge, 29 levels lay on average 0.57 eV higher in r²SCAN than in the RPA with G₀W₀'s edge, and 0.40 higher in HSE06 (19 and 14% of G₀W₀'s gap). DD-PBE0's and HISS's differed from the RPA's by 2 and 5% of it (root mean squares), though their gaps are 17% wider. Where the ionised vacancy barely stays at its site, how far it settles depends on the search. ", "hops": "At 34 sites r²SCAN's search was repeated with twice the effort and another seed. Of their 50 lowest barriers, 37 stayed within 0.05 eV. The rest moved by a median of 24%, and three several-fold, mostly as the defect began in another form. At the full cutoff and with opposite finite differences, 12 hops' r²SCAN prefactors moved by 0.08 of a decade (root mean square; 20%), but the harmonic approximation itself wasn't tested. Converged again in cells eight times as large, in r²SCAN at the lower cutoff, 61 barriers moved by 0.10 eV (root mean square; 12% of their mean), and most where the defect rearranges the film widely. Nine more had saddles whose filled level lay over r²SCAN's conduction edge or within 0.3 eV of it, and at least four of those ionised. Even with their electrons kept at the defect, the nine fell by 25% on average (17% in HSE06 at those structures), and two by over 75%. At the same structures, 31 r²SCAN barriers differed in VASP by 0.05 eV (root mean square; 6%). Against the RPA at the same structures, 36 barriers of defects with H were on average 12% lower in r²SCAN, and 7 to 8% in HSE06 and DD-PBE0, while HISS's scattered by 12%. For 24 of bare vacancies, the root mean square difference was 5% in HSE06 and DD-PBE0, 10% in r²SCAN and 14% in HISS. "}, "lab_check": {"levels": "We found no measured thermodynamic level or formation energy of this defect in an amorphous film, so those and their trends with composition are unchecked. In crystalline ZnO, each method makes the vacancy deep, with no stable +1 charge, as is observed. Its filled level's depth there was 32% (1.0 eV) less than its absorption peak's energy in HSE06, which misses our bar of 0.8 eV, and 9 to 11% less in DD-PBE0 and HISS. With no bar set, 53 neutral vacancies' filled levels in amorphous InGaZnO₄ were compared with the mean optical depths of states in two sorts of transistor, which were put down to vacancies only by comparison with DFT. On average HSE06's were 17 and 31% too shallow, DD-PBE0's 36 and 13% too deep, and HISS's within 15%. HSE06's gap of amorphous InGaZnO₄ is 21% under measured ones, and DD-PBE0's and HISS's are 8 to 9% over.", "hops": "We found no measured barrier or rate that is known to be this defect's, so these values are unchecked. Models of films' anneals and transistors' drift that were built on like calculations have missed their tests against measurements."}, "density_g/cm³": 6.03, "sites": "28 in 7 cells, each chosen at random, apart from its cell's others", "of_which_are_in_a_lower_form_of_their_cell,_to_which_the_defect_led,_and_needn't_be_typical": 3, "mean_gap_eV": {"r²SCAN": 0.95, "HSE06": 2.07, "DD-PBE0": 2.78, "HISS": 2.96, "HSE06, relaxed": 2.11}, "other_sites_by_their_stable_charge_at_the_conduction_edge,_before_any_hop": {"r²SCAN": {"+2": 27}, "HSE06": {"+2": 22, "0": 5}, "DD-PBE0": {"0": 15, "+2": 12}, "HISS": {"+2": 14, "0": 13}, "HSE06, relaxed": {"+2": 22, "0": 4}}, "sites_whose_lowest_way_out_found_in_r²SCAN_is_to_ionise,_by_charge": {"0": 26}, "the level (+2/0) from the conduction edge, in eV": {"sites": 26, "mean": {"r²SCAN": 0.54, "HSE06": 0.34, "DD-PBE0": 0.03, "HISS": 0.07, "HSE06, relaxed": 0.32}, "standard_deviation": {"r²SCAN": 0.32, "HSE06": 0.33, "DD-PBE0": 0.33, "HISS": 0.33, "HSE06, relaxed": 0.32}, "least": {"r²SCAN": 0.06, "HSE06": -0.13, "DD-PBE0": -0.44, "HISS": -0.42, "HSE06, relaxed": -0.15}, "most": {"r²SCAN": 1.32, "HSE06": 1.11, "DD-PBE0": 0.8, "HISS": 0.78, "HSE06, relaxed": 1.08}, "HSE06's_mean_by_the_metals": {"In2Zn": "0.17 at 3 sites", "In2Zn2": "0.22 at 7 sites", "InZn3": "0.52 at 11 sites", "Zn4": "0.08 at 3 sites"}, "note": "It leaves out the 1 at which r²SCAN traps nothing, and so is probably too deep for the film as a whole. At 15 of those 26 sites it rests on a form that is shallow in r²SCAN, with a filled level over the conduction edge or within 0.3 eV of it, and half or more of such forms ionised in a larger cell."}, "the level (+2/0) from the conduction edge once each charge has made the most downhill of its lowest few hops, if any, in eV": {"sites": 25, "mean": {"r²SCAN": 0.65, "HSE06": 0.46, "DD-PBE0": 0.15, "HISS": 0.21, "HSE06, relaxed": 0.44}, "standard_deviation": {"r²SCAN": 0.25, "HSE06": 0.26, "DD-PBE0": 0.26, "HISS": 0.27, "HSE06, relaxed": 0.25}, "least": {"r²SCAN": 0.13, "HSE06": -0.02, "DD-PBE0": -0.33, "HISS": -0.32, "HSE06, relaxed": -0.04}, "most": {"r²SCAN": 1.14, "HSE06": 0.98, "DD-PBE0": 0.67, "HISS": 0.74, "HSE06, relaxed": 0.94}, "HSE06's_mean_by_the_metals": {"In2Zn": "0.34 at 3 sites", "In2Zn2": "0.26 at 6 sites", "InZn3": "0.58 at 11 sites", "Zn4": "0.62 at 3 sites"}, "note": "It leaves out the 1 at which r²SCAN traps nothing, and so is probably too deep for the film as a whole. At 15 of those 25 sites it rests on a form that is shallow in r²SCAN, with a filled level over the conduction edge or within 0.3 eV of it, and half or more of such forms ionised in a larger cell."}, "the level (+2/0) from the conduction edge with both charges at the chosen site, before any settling elsewhere, in eV": {"sites": 25, "mean": {"r²SCAN": 0.35, "HSE06": 0.15, "DD-PBE0": -0.16, "HISS": -0.13, "HSE06, relaxed": 0.12}, "standard_deviation": {"r²SCAN": 0.21, "HSE06": 0.22, "DD-PBE0": 0.22, "HISS": 0.23, "HSE06, relaxed": 0.22}, "least": {"r²SCAN": -0.09, "HSE06": -0.29, "DD-PBE0": -0.6, "HISS": -0.64, "HSE06, relaxed": -0.3}, "most": {"r²SCAN": 0.64, "HSE06": 0.46, "DD-PBE0": 0.16, "HISS": 0.22, "HSE06, relaxed": 0.43}, "HSE06's_mean_by_the_metals": {"In2Zn": "0.09 at 3 sites", "In2Zn2": "0.12 at 7 sites", "InZn3": "0.16 at 10 sites", "Zn4": "0.08 at 3 sites"}, "note": "It leaves out the 1 at which r²SCAN traps nothing, and so is probably too deep for the film as a whole. At 15 of those 25 sites it rests on a form that is shallow in r²SCAN, with a filled level over the conduction edge or within 0.3 eV of it, and half or more of such forms ionised in a larger cell."}, "the formation energy at charge +2, in eV": {"sites": 28, "mean": {"r²SCAN": 2.51, "HSE06": 2.73, "DD-PBE0": 3.37, "HISS": 3.77, "HSE06, relaxed": 2.77}, "standard_deviation": {"r²SCAN": 0.66, "HSE06": 0.67, "DD-PBE0": 0.68, "HISS": 0.71, "HSE06, relaxed": 0.67}, "least": {"r²SCAN": 0.95, "HSE06": 1.09, "DD-PBE0": 1.72, "HISS": 1.95, "HSE06, relaxed": 1.16}, "most": {"r²SCAN": 3.61, "HSE06": 3.92, "DD-PBE0": 4.56, "HISS": 4.98, "HSE06, relaxed": 3.96}, "HSE06's_mean_by_the_metals": {"In2Zn2": "2.50 at 5 sites", "In3Zn": "2.22 at 3 sites", "InZn3": "3.03 at 9 sites", "Zn4": "2.96 at 6 sites"}}, "the formation energy at charge 0, in eV": {"sites": 26, "mean": {"r²SCAN": 3.58, "HSE06": 3.41, "DD-PBE0": 3.43, "HISS": 3.9, "HSE06, relaxed": 3.4}, "standard_deviation": {"r²SCAN": 0.34, "HSE06": 0.34, "DD-PBE0": 0.34, "HISS": 0.35, "HSE06, relaxed": 0.34}, "least": {"r²SCAN": 2.72, "HSE06": 2.6, "DD-PBE0": 2.61, "HISS": 3.06, "HSE06, relaxed": 2.58}, "most": {"r²SCAN": 4.17, "HSE06": 4.01, "DD-PBE0": 4.03, "HISS": 4.46, "HSE06, relaxed": 4.01}, "HSE06's_mean_by_the_metals": {"In2Zn": "3.29 at 3 sites", "In2Zn2": "3.32 at 7 sites", "InZn3": "3.53 at 11 sites", "Zn4": "3.55 at 3 sites"}, "note": "At 15 of those 26 sites it rests on a form that is shallow in r²SCAN, with a filled level over the conduction edge or within 0.3 eV of it, and half or more of such forms ionised in a larger cell."}, "the trapped electrons' Kohn–Sham level, where it's the highest filled one, at charge 0, from the conduction edge, in eV": {"sites": 26, "mean": {"r²SCAN": -0.3, "HSE06": -0.84, "DD-PBE0": -1.49, "HISS": -1.28, "HSE06, relaxed": -0.93}, "standard_deviation": {"r²SCAN": 0.24, "HSE06": 0.32, "DD-PBE0": 0.34, "HISS": 0.4, "HSE06, relaxed": 0.25}, "least": {"r²SCAN": -0.78, "HSE06": -1.47, "DD-PBE0": -2.15, "HISS": -2.05, "HSE06, relaxed": -1.43}, "most": {"r²SCAN": 0.06, "HSE06": -0.32, "DD-PBE0": -0.94, "HISS": -0.59, "HSE06, relaxed": -0.59}, "HSE06's_mean_by_the_metals": {"In2Zn": "-0.69 at 3 sites", "In2Zn2": "-0.84 at 7 sites", "InZn3": "-0.88 at 11 sites", "Zn4": "-1.00 at 3 sites"}, "note": "It leaves out any site whose level is buried in the valence band in one of these methods, and so may be too shallow. At 15 of those 26 sites it rests on a form that is shallow in r²SCAN, with a filled level over the conduction edge or within 0.3 eV of it, and half or more of such forms ionised in a larger cell."}, "the barrier of the lowest hop found at charge +2 (the vacancy moves), in eV": {"sites": 26, "mean": {"r²SCAN": 0.52, "HSE06": 0.54, "DD-PBE0": 0.55, "HISS": 0.6, "HSE06, relaxed": 0.55}, "standard_deviation": {"r²SCAN": 0.25, "HSE06": 0.27, "DD-PBE0": 0.27, "HISS": 0.33, "HSE06, relaxed": 0.26}, "least": {"r²SCAN": 0.21, "HSE06": 0.21, "DD-PBE0": 0.22, "HISS": 0.15, "HSE06, relaxed": 0.22}, "most": {"r²SCAN": 1.34, "HSE06": 1.29, "DD-PBE0": 1.29, "HISS": 1.63, "HSE06, relaxed": 1.28}, "HSE06's_mean_by_the_metals": {"In2Zn2": "0.83 at 4 sites", "In3Zn": "0.63 at 3 sites", "InZn3": "0.57 at 8 sites", "Zn4": "0.36 at 6 sites"}}, "log10 of the rate per second of the lowest hop found at charge +2 (the vacancy moves), at 100 °C": {"sites": 24, "mean": {"r²SCAN": 6.1, "HSE06": 5.9, "DD-PBE0": 5.8, "HISS": 5.1, "HSE06, relaxed": 5.8}, "standard_deviation": {"r²SCAN": 3.3, "HSE06": 3.3, "DD-PBE0": 3.4, "HISS": 4.0, "HSE06, relaxed": 3.3}}, "log10 of the rate per second of the lowest hop found at charge +2 (the vacancy moves), at 250 °C": {"sites": 24, "mean": {"r²SCAN": 8.0, "HSE06": 7.9, "DD-PBE0": 7.9, "HISS": 7.4, "HSE06, relaxed": 7.9}, "standard_deviation": {"r²SCAN": 2.3, "HSE06": 2.3, "DD-PBE0": 2.3, "HISS": 2.8, "HSE06, relaxed": 2.3}}, "log10 of the rate per second of the lowest hop found at charge +2 (the vacancy moves), at 400 °C": {"sites": 24, "mean": {"r²SCAN": 9.1, "HSE06": 9.0, "DD-PBE0": 9.0, "HISS": 8.6, "HSE06, relaxed": 9.0}, "standard_deviation": {"r²SCAN": 1.8, "HSE06": 1.8, "DD-PBE0": 1.8, "HISS": 2.1, "HSE06, relaxed": 1.8}}, "the barrier of the lowest hop found at charge 0 (the vacancy moves), in eV": {"sites": 14, "mean": {"DD-PBE0": 1.45}, "standard_deviation": {"DD-PBE0": 0.53}, "most": {"DD-PBE0": 2.57}, "note": "In r²SCAN the defect would probably ionise first at 13 of them, and the hop is shallow at 13 of them, where a larger cell would probably lower its barrier."}, "log10 of the rate per second of the lowest hop found at charge 0 (the vacancy moves), at 100 °C": {"sites": 14, "mean": {"DD-PBE0": -6.2}, "standard_deviation": {"DD-PBE0": 7.0}}, "log10 of the rate per second of the lowest hop found at charge 0 (the vacancy moves), at 250 °C": {"sites": 14, "mean": {"DD-PBE0": -0.5}, "standard_deviation": {"DD-PBE0": 5.0}}, "log10 of the rate per second of the lowest hop found at charge 0 (the vacancy moves), at 400 °C": {"sites": 14, "mean": {"DD-PBE0": 2.6}, "standard_deviation": {"DD-PBE0": 3.9}}}